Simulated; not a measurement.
{"formula": "C12H8N6O2S", "space_group": "C2/c", "property": "effective masses", "method": {"name": "r²SCAN+rVV10 without spin–orbit coupling or phonons, as the bare bands' conductivity masses, averaged over each edge's carriers at 300 K", "program": "The DFT code and BoltzTraP2 26.3.1"}, "notes": ["A carrier's mass is the harmonic mean over directions.", "The distance to the next band is the least at one k-point, among the states within 0.1 eV of the edge.", "Coordinates of k are in the reciprocal axes of the conventional cell.", "The remaining notes are on the crystal's structure and ground state.", "In a crystal of molecules, the gap in r²SCAN+rVV10 was typically 35 to 45% narrower than by G₀W₀ in our tests."], "caution": "Some of these results are doubtful; see the notes after them.", "values": {"electron_mass_mₑ": 2.5, "electron_masses_by_direction_mₑ": {"at 11° from the normal to the bc plane": 1.7, "at 11° from c": 1.9, "along b": 12}, "electron_density_of_states_mass_mₑ": 2.8, "effective_density_of_conduction_states_at_300_K_per_cm3": 1.2e+20, "conduction_bottom_at": "zone-boundary point k = (1, 0, 0)", "distance_to_the_next_conduction_band_eV": 0.12, "hole_mass_mₑ": 6.8, "hole_masses_by_direction_mₑ": {"along b": 5.4, "at 15° from c": 5.7, "at 15° from the normal to the bc plane": 13}, "hole_density_of_states_mass_mₑ": 7.5, "effective_density_of_valence_states_at_300_K_per_cm3": 5.2e+20, "valence_top_at": "near k = (0, 0.5, 0)", "distance_to_the_next_valence_band_eV": 0.0}, "structure": {"cell": {"a": 20.308, "b": 5.214, "c": 14.639, "beta": 130.6}, "sites": [["C", "8f", 0.0792, 0.2349, 0.1405], ["C", "8f", 0.1041, 0.2266, 0.2541], ["C", "8f", 0.1149, 0.0484, 0.1168], ["C", "8f", 0.1623, 0.0429, 0.3404], ["C", "8f", 0.1734, 0.1364, 0.7026], ["C", "8f", 0.1988, 0.1423, 0.8162], ["H", "8f", 0.034, 0.3759, 0.0742], ["H", "8f", 0.0971, 0.0456, 0.0294], ["H", "8f", 0.199, 0.2768, 0.6782], ["H", "8f", 0.2442, 0.2829, 0.8836], ["O", "8f", 0.0125, 0.3039, 0.8459], ["N", "8f", 0.0837, 0.3705, 0.3118], ["N", "8f", 0.1254, 0.2678, 0.4264], ["N", "8f", 0.1719, 0.0807, 0.4419], ["S", "4e", 0, 0.5695, 0.25]], "relaxed_in": "r²SCAN+rVV10", "starting_structure": "a measured one from the Crystallography Open Database"}, "ground_state": {"method": "r²SCAN+rVV10", "program": "dft", "energy_above_hull_meV_per_atom": 352, "magnetic_order": "none"}, "notes_on_the_results": {"on_the_method": {"known_error": "We have no test on crystals of molecules or on bands as narrow as its holes', whose masses depend strongly on the functional, and whose real carriers often hop as small polarons."}}, "run_times": {"this_property": ["r²SCAN+rVV10 single point with band energies, 6 runs (58 atoms, 24 k-points): from 7 s (bands at 1 k-point) to 50 s (bands at 320 k-points) on 16 vCPUs, summing to 3.0 min.", "BoltzTraP2, band interpolation and Boltzmann transport (58 atoms, 9 bands, 468 irreducible k-points): 4 s on 4 vCPUs (AMD EPYC).", "Together these used 49 vCPU-minutes."]}}